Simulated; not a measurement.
{"property": "adsorption energy", "adsorbate": "TaCl5", "adsorbate_name": "tantalum pentachloride", "adsorbate_formula": "Cl5Ta", "surface": "bare α-Al₂O₃(0001)", "series": ["Adsorption of compounds of Ta on bare α-Al₂O₃(0001), changing the ligands", "Adsorption of the compounds MCl5 on bare α-Al₂O₃(0001), changing the central atom M", "Adsorption of TaCl5 on bare oxides, changing the oxide", "Adsorption of TaCl5 on α-Al₂O₃(0001), changing how the surface is ended"], "definition": "The energy of the slab with one adsorbate, less those of the relaxed clean slab and the free adsorbate, so that a negative one means binding. It has no zero-point, thermal or spin–orbit term.", "method": "Plane-wave PAW DFT, with a dipole correction and Gaussian smearing of 0.01 eV, extrapolated to none. r²SCAN+rVV10 relaxed the slabs at a cutoff of 570 eV with the Γ point. rev-vdW-DF2, RPBE-D3, HSE06-D3 and ωB97M-V are self-consistent single points on those structures, at 510 eV (570 for ωB97M-V). D3 is the dftd3 library's, with zero damping for RPBE and Becke–Johnson damping for HSE06. The free adsorbate is in a box, at Γ. The DFT code's cutoffs are the middle of a smooth edge, and its single points have its search for lower electronic states. The slab's runs have no spin, and that with the adsorbate was tested for a magnetic state.", "slab": "The slab was cut from the bulk crystal, with 4 Al–O₃–Al layers, of which the lowest is held. Its back is bare and relaxed. Its cell has 56 Al and 84 O, and one adsorbate on one side, which is 0.73 per nm².", "search": "The learned potential PET-MAD with D3 and another learned potential proposed poses from 208 starts and 48 further moves. DFT took a few steps in 9 trials, and went on to relax 4. The search was for the whole molecule, and didn't look for its reactions, whose products may lie much lower. Starts were put in contact, so a barrier may lie between the gas and a structure here.", "known_errors": "Against 25 measured energies of small molecules on bare MgO, TiO₂ and ZnO, r²SCAN+rVV10 passed our check. It missed them by 0.12 eV on average (20% of their mean), always binding too strongly, and changes between like cases by 0.08 eV (23%). The other methods' errors in the energies were 9% in rev-vdW-DF2, 17% in RPBE-D3, 24% in HSE06-D3 and 19% in ωB97M-V. None of those adsorbates had Cl or Ta, so this case counts as unchecked. In 76 adsorptions of molecules on silicon and, less often, its oxide and nitride, mostly weak ones, the mean differences from our values corrected to CCSD(T) were 8% (0.05 eV) for r²SCAN+rVV10, 10% for rev-vdW-DF2, 12% for ωB97M-V, 15% for RPBE-D3 and 17% for HSE06-D3. In 70 random cases, two searches that were at least as thorough as this one differed by over 0.05 eV in five (by up to 1.2 eV, or about 50%), and in a sixth only one of them found a minimum with the molecule whole. So a lower structure is missed in a few per cent or more. In 25 cases, 1.3 to 2 times the area moved the energy by 0.02 eV on average (1%), and 0.19 at most. In 27 cases on nine crystalline faces, a slab half as thick again moved it by 0.01 eV on average (1%) and 0.08 at most, but on rutile TiO₂(110) the thickness moved it by up to 0.3 eV (12%).", "adsorption_energy_eV": {"r²SCAN+rVV10": -2.98, "rev-vdW-DF2": -2.69, "RPBE-D3": -2.41, "HSE06-D3": -3.32, "ωB97M-V": -3.16}, "agreement": "The 5 functionals agree on the sign. They span 0.91 eV, or 31% of r²SCAN+rVV10's value.", "log10_of_the_desorption_rate_per_s": {"about": "Only an estimate, which takes the binding energy for the barrier. Its prefactor of 1e16 per second is assumed, and could be off by two or three powers of ten. Each 0.1 eV of error in the energy is about another, and r²SCAN+rVV10 mostly binds too strongly, so the true rate is probably higher, and may lie outside the range. A reaction may come first.", "150 °C": {"r²SCAN+rVV10": -19, "range_over_the_functionals": [-24, -13]}, "300 °C": {"r²SCAN+rVV10": -10, "range_over_the_functionals": [-13, -5]}}, "in_r²SCAN+rVV10": {"geometry": {"about": "A bond here is a distance within 0.4 Å of the sum of two covalent radii, or 0.3 Å with H.", "binding": "Its Ta is bonded to 3 O of the surface; 3 of its Cl are each bonded to 1 Al of the surface.", "bonds_to_the_surface": {"adsorbate Ta (which had bonds to 5 Cl) to surface O (which had bonds to 3 Al)": {"ang": [2.12, 2.17, 2.35], "bond_index_ICOBI": [0.58, 0.49, 0.37]}, "adsorbate Cl (which had bonds to 1 Ta) to surface Al (which had bonds to 3 O)": {"ang": [2.19, 2.22, 2.23], "bond_index_ICOBI": [0.61, 0.62, 0.58]}}, "height_of_its_lowest_Ta_over_the_outermost_Al_and_O_ang": 1.76, "its_most_changed_bonds_free_and_adsorbed_ang": {"Ta–Cl": [[2.267, 2.611], [2.319, 2.573], [2.267, 2.519], [2.267, 2.441]]}, "largest_move_in_the_slab_but_for_H_ang": {"Al": 0.41}, "shortest_distance_to_its_periodic_images_ang": 8.02}, "parts_of_the_energy_eV": {"straining_the_slab": 2.88, "straining_the_adsorbate": 5.43, "joining_the_two_in_those_shapes": -11.29}, "rVV10's_term_within_the_whole_eV": -0.69, "bader_charges_e": {"net_on_the_adsorbate's_atoms": -0.44, "at_its_closest_bonds_before_and_after": {"adsorbate Ta (which had bonds to 5 Cl)": [2.56, 2.71], "surface O (which had bonds to 3 Al)": [-1.71, -1.56], "adsorbate Cl (which had bonds to 1 Ta)": [-0.54, -0.7], "surface Al (which had bonds to 3 O)": [2.55, 2.56]}}, "dipole_of_the_free_adsorbate_debye": 0.01, "shift_of_the_vacuum_level_on_adsorption_eV": 0.88, "vibrations": {"about": "Harmonic and unscaled. The slab is fixed but for atoms bonded to the adsorbate (unless 6.5 or more times as heavy as their partner), so some modes are partly the slab's. The zero-point change is with all of it fixed. The adsorbed list has only modes with over 12% of their kinetic energy on the adsorbate, so it may lack the Ta–O and Al–Cl stretching against the surface, in which mostly the slab's lighter atom moves. Modes against the surface are rough, and those under 100 cm⁻¹ aren't listed.", "free_per_cm": [406, 405, 405, 365, 332, 188, 187, 167, 141, 141], "adsorbed_per_cm": [442, 421, 414, 382, 354, 332, 291, 263, 248, 216, 212, 211, 195, 183, 168, 152, 145, 123, 114], "change_of_zero_point_energy_on_adsorption_eV": 0.05}, "other_relaxed_structures": [{"binding": "Its Ta is bonded to 2 O of the surface; 3 of its Cl are each bonded to 1 Al of the surface. Within the slab 2 Al–O bonds opened.", "closest_bonds": ["adsorbate Ta (which had bonds to 5 Cl) to surface O (which had bonds to 3 Al), 2.01 Å", "adsorbate Ta (which had bonds to 5 Cl) to surface O (which had bonds to 3 Al), 2.06 Å"], "energy_from_the_same_zero_eV": -2.88}, {"binding": "Its Ta is bonded to 1 O of the surface; 3 of its Cl are each bonded to 1 Al of the surface. Within the slab 2 Al–O bonds opened.", "closest_bonds": ["adsorbate Ta (which had bonds to 5 Cl) to surface O (which had bonds to 3 Al), 1.85 Å", "adsorbate Cl (which had bonds to 1 Ta) to surface Al (which had bonds to 3 O), 2.26 Å"], "energy_from_the_same_zero_eV": -2.79}], "structure": {"about": "In Å, from the slab's nearest atom, with z along the outward normal.", "cell_ang": [[12.576, 0.0, 0.0], [-6.288, 10.891, 0.0], [0.0, 0.0, 28.0]], "adsorbate": ["Ta 0.06 -1.32 1.65", "Cl 0.30 -3.74 2.32", "Cl -0.81 1.02 2.40", "Cl 0.22 -1.31 4.09", "Cl 2.44 -0.66 2.38", "Cl -2.17 -1.75 2.29"], "nearest_atoms_of_the_slab": ["O 0.00 0.00 0.00", "O -0.80 -2.33 -0.06", "Al 3.02 -0.82 0.27", "Al -1.59 0.84 0.34", "Al -0.57 -4.08 0.30", "O 1.59 -1.87 -0.05", "O 0.93 -4.55 -0.34", "O -2.74 -0.29 -0.24", "O 2.69 0.77 -0.26", "O -3.52 -2.97 -0.19", "Al 0.29 -1.39 -1.49", "O -1.80 2.41 -0.24", "Al -2.40 -1.85 -1.04", "O 4.54 -1.42 -0.20", "O 0.77 2.72 -0.17", "O -1.90 -5.02 -0.18", "Al -5.09 -2.39 -0.01", "Al 2.07 -3.43 -1.07", "Al 1.19 1.22 -1.06"]}}, "orbital_levels_from_the_vacuum_eV": {"about": "A thin slab's edges differ from a thick crystal's, and may be those of either face. An empty level within 1.2 eV of the vacuum is left out.", "r²SCAN+rVV10": {"clean_slab_over_the_whole_zone": {"highest_filled": -6.63, "lowest_empty": -1.29}, "free_adsorbate": {"highest_filled": -8.12, "lowest_empty": -4.33}, "with_the_adsorbate_on_the_mesh": {"highest_filled": -7.0, "lowest_empty": -5.13, "shares_of_those_on_the_adsorbate": [0.86, 0.88]}}, "HSE06": {"clean_slab_over_the_whole_zone": {"highest_filled": -7.37}, "free_adsorbate": {"highest_filled": -8.75, "lowest_empty": -4.07}, "with_the_adsorbate_on_the_mesh": {"highest_filled": -7.63, "lowest_empty": -4.79, "shares_of_those_on_the_adsorbate": [0.89, 0.88]}}}, "runs_below": "They are those on the slab with its adsorbate, and any that ran out of memory. The references' had like inputs, and are left out with their warnings. The first steps were stopped after six on purpose, which the DFT code can call a failure.", "run_times": ["relaxations with a learned potential, and not DFT (146 atoms): 29 s on one shared H100.", "search for poses with the learned potential PET-MAD-S 1.6.0 and D3 (146 atoms): 1,431 s on 16 vCPUs (AMD EPYC).", "r²SCAN+rVV10 first steps from several poses in the DFT code, 3 runs (146 atoms): 84 to 232 s each on 8 vCPUs (AMD EPYC).", "r²SCAN+rVV10 relaxation, 2 runs (146 atoms): 178 to 389 s each on 8 vCPUs (Intel Xeon).", "r²SCAN+rVV10 forces at displaced structures, for vibrations, in the DFT code (146 atoms): 5,153 s on 8 vCPUs (Intel Xeon).", "r²SCAN+rVV10 single point, 3 runs (146 atoms): 164 to 236 s each on 8 vCPUs (AMD EPYC).", "rev-vdW-DF2 and RPBE single points (146 atoms): 130 s on 8 vCPUs (Intel Xeon).", "HSE06 single point (146 atoms): 13 s on one H200.", "ωB97M-V single point (146 atoms): 20 s on one H200."]}